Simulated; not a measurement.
{"formula": "Ni2PdTe4", "space_group": "Fd-3m", "property": "relaxed structure and formation energy", "method": {"name": "r²SCAN", "program": "dft", "known_error": "On magnetic metals in our tests, it missed measured formation enthalpies by 0.08 eV per atom and volumes by 2% on average. Its competing phases and elements may have used any of our builds. Put on one zero, their energies agreed within 0.13 meV per atom in nine of ten, but about one magnetic run in fifty ended in another state."}, "notes": ["A learned potential took the relaxation's first steps, and DFT finished it. No distortion of lower symmetry was looked for, except any that an order of spins or orbitals brings, so the crystal may be unstable against one.", "The values with spin–orbit coupling rest on a further run, with no atom moved and the spins started along c. All the others leave it out.", "The hull is built from a list of measured and predicted phases of these elements, in the same method. Most of those were relaxed by a learned potential and then loosely by DFT, which in a few left the potential's cell as it was.", "In our tests the cohesive energies of 22 transition metals missed by 0.4 eV per atom on average, and a compound carries its elements' errors in proportion.", "The states at the Fermi level are averaged over about 0.1 eV.", "The formation energy is relative to ferromagnetic fcc Ni, fcc Pd (ferromagnetic in r²SCAN, unlike the real metal; the moments lower that metal by about 10 meV per Pd atom) and trigonal Te.", "Our list of phases has no other structure of this formula, so none was compared."], "caution": "Some of these results are doubtful; see the notes after them.", "structure": {"origin_choice": 2, "cell": {"a": 10.877}, "sites": [["Ni", "16c", 0, 0, 0], ["Pd", "8b", 0.375, 0.375, 0.375], ["Te", "32e", 0.237, 0.237, 0.237]], "relaxed_in": "r²SCAN", "before_relaxation": {"source": "a calculated one from the Alexandria database", "space_group": "Fd-3m", "origin_choice": 2, "cell": {"a": 10.943}, "sites": [["Ni", "16c", 0, 0, 0], ["Pd", "8b", 0.375, 0.375, 0.375], ["Te", "32e", 0.2365, 0.2365, 0.2365]]}}, "values": {"formation_energy_eV_per_atom": -0.268, "energy_above_hull_meV_per_atom": 0, "cohesive_energy_eV_per_atom": 3.48, "band_gap_eV": 0.0, "states_at_fermi_level_per_eV_per_atom": 0.51, "unenhanced_sommerfeld_coefficient_mJ_per_K2_per_mol_of_atoms": 1.21, "density_g_per_cm3": 7.58, "volume_Å3_per_atom": 22.98, "magnetic_order": "ferromagnetic", "kind_of_order_is_decided_in_this_method": true, "net_moment_μB_per_formula_unit": 0.41, "formation_energy_with_spin_orbit_eV_per_atom": -0.261, "band_gap_with_spin_orbit_eV": 0.0, "dimensions_of_bonding": 3, "is_polar": false, "nearest_neighbours_Å": {"Ni–Te": 2.59, "Pd–Te": 2.6}, "neighbours": {"Ni": "6 Te at 2.59 Å [NiTe₆ octahedron, angles 84 to 96°]", "Pd": "4 Te at 2.60 Å [PdTe₄ tetrahedron]", "Te": "3 Ni at 2.59 Å and 1 Pd at 2.60 Å"}, "shortest_distances_of_other_pairs_Å": {"Ni–Ni": 3.85}, "lowest_mixture_of_other_formulas": [{"formula": "Ni3Te4", "space_group": "Fd-3m", "share_of_atoms": 0.667, "formation_energy_eV_per_atom": -0.221, "structure_is_by_analogy": true}, {"formula": "PdTe2", "space_group": "P-3m1", "share_of_atoms": 0.214, "formation_energy_eV_per_atom": -0.334, "structure_is_from": "the Materials Project"}, {"formula": "Pd3Te2", "space_group": "R32", "share_of_atoms": 0.119, "formation_energy_eV_per_atom": -0.398, "structure_is_from": "OQMD"}], "energy_above_that_mixture_meV_per_atom": -2}, "notes_on_the_results": {"notes": ["Through its 6 Te, Ni shares edges with 6 Ni, and corners with 6 Pd. Through its 4 Te, Pd shares corners with 12 Ni.", "The relaxed crystal is itself among the listed phases, one from Alexandria.", "DFT often gives a metal weak moments that the real one lacks, so this one's may not be real.", "Its states at the Fermi level have no value with spin–orbit coupling, since the ground state and the further runs with it and without it don't all have the same net moment, which may or may not be the coupling's doing."]}, "run_times": {"relaxation_and_ground_state": ["The learned potential PET-OMat, first guess at the structure, which DFT may not use (14 atoms): 12 s on 4 vCPUs (AMD EPYC).", "r²SCAN single point, 7 runs (14 atoms): from 8 s (5×5×5 k-mesh, light settings) to 26 s (5×5×5 k-mesh, spin-polarised, light settings) on 4 vCPUs (AMD EPYC), summing to 1.7 min.", "r²SCAN single point, 4 runs (spin-polarised): from 14 s (14 atoms, 7×7×7 k-mesh) to 51 s (28 atoms, 64 k-points, light settings) on 16 vCPUs (AMD EPYC), summing to 2.2 min.", "r²SCAN relaxation (14 atoms, 5×5×5 k-mesh, spin-polarised, 5 steps): 17 s on 16 vCPUs (AMD EPYC).", "r²SCAN single point with band energies (14 atoms, 7×7×7 k-mesh, bands at 47 k-points, spin-polarised): 22 s on 16 vCPUs (AMD EPYC).", "r²SCAN single point with density of states, 2 runs (14 atoms, 4×4×4 k-mesh, 8×8×8 k-mesh for the density of states, spin-polarised): 13 to 14 s each on 16 vCPUs (AMD EPYC).", "r²SCAN+SOC single point with density of states (14 atoms, 4×4×4 k-mesh, 8×8×8 k-mesh for the density of states): 69 s on 16 vCPUs (AMD EPYC).", "Together these used 79 vCPU-minutes."]}}